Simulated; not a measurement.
{"formula": "Mn2VAl", "space_group": "P4/mmm", "property": "orbital make-up of the electronic states", "method": {"name": "r²SCAN, with Löwdin's projections of the states", "program": "our DFT code", "known_error": "In our tests on 61 crystals, our DFT code and VASP agreed within 0.05 eV on a centre and 1 point on a share nine times in ten, but another choice of orbitals often changes a share by 10 to 60% of itself, and typically moves a centre by 0.1 eV, or by 0.3 for an early metal's d and 0.7 for a metal's p."}, "notes": ["Our DFT code projects the states on free atoms' orbitals, made orthogonal by Löwdin's method, and our own script averages over energy, so counts and shares are approximate.", "A shell's centre is the mean energy of the middle 80% of its filled states, over all its element's atoms, and its marks are the means around their 10% and 90% points. Its count includes its share of the bonds, so a formally empty shell has one too.", "Energies are from the Fermi level, and states are counted down to −12 eV, or −17 for V 3d and Al 3p. A shell may have gaps between its marks, so its centre is a mean and needn't be a level. Weight in a distant band can pull a mark far out, and the centre too.", "Densities of states are of both spins, and are converged to about 5%, except beside narrow peaks and in dips. Those at the Fermi level are averaged over about 0.1 eV, so beside a steep edge they take in its tail.", "The rest of the states lies in shells that aren't named, such as most elements' outer s, or in no orbital, as between the atoms. Most metals' empty p shells aren't projected on, so their neighbours' counts and shares take in part of that weight.", "The remaining notes are on the crystal's structure and ground state.", "r²SCAN can give a metal moments that are too large, or that the real one lacks, and can choose the wrong order.", "r²SCAN's large moments on Mn made several metals' volumes over 5% too large in our tests."], "structure": {"cell": {"a": 4.256, "c": 3.073}, "sites": [["Mn", "2e", 0, 0.5, 0.5], ["V", "1a", 0, 0, 0], ["Al", "1c", 0.5, 0.5, 0]], "relaxed_in": "r²SCAN", "starting_structure": "a calculated one from the Open Quantum Materials Database"}, "values": {"filled_shells": {"Mn 3d": {"electrons_per_atom": 5.7, "centre_eV": -2.89, "lower_mark_eV": -4.3, "upper_mark_eV": -1.2}, "V 3d": {"electrons_per_atom": 3.9, "centre_eV": -2.13, "lower_mark_eV": -3.9, "upper_mark_eV": -0.9}, "Al 3p": {"electrons_per_atom": 2.8, "centre_eV": -3.46, "lower_mark_eV": -6.4, "upper_mark_eV": -1.0}}, "states_at_the_fermi_level_per_eV_per_atom": 0.26, "mean_states_per_eV_per_atom_in_ranges_from_the_fermi_level": {"−1.5 to 0 eV": 0.58, "−0.3 to 0 eV": 0.26, "0 to 0.3 eV": 0.31, "0 to 1.5 eV": 0.88}, "shares_at_the_fermi_level_percent": {"Mn 3d": 31, "V 3d": 26, "Al 3p": 14, "the rest": 29}, "states_at_the_fermi_level_per_eV_per_atom_of_its_element": {"Mn 3d": 0.16, "V 3d": 0.27, "Al 3p": 0.15}}, "ground_state": {"method": "r²SCAN", "program": "our DFT code", "energy_above_hull_meV_per_atom": 22, "magnetic_order": "ferrimagnetic"}, "notes_on_the_results": {"notes": ["Within 1.5 eV of the Fermi level the density of states, per eV and atom and averaged over about 0.1 eV, is highest (1.57) at the upper end of that range. Within 1.5 eV of the Fermi level it is lowest (0.26) at −0.05 eV.", "The remaining notes are on the crystal's structure and ground state.", "The crystal lies 22 meV per atom above another structure of this formula, one from the Materials Project in space group Fm-3m."]}, "run_times": {"this_property": ["Our DFT code, r²SCAN single point with density of states (4 atoms, 768 k-points, 5,376-point k-mesh for the density of states, spin-polarised): 34 s on 4 vCPUs (AMD EPYC)."]}}